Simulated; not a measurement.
{"formula": "MoMnAlC", "space_group": "P-3m1", "property": "orbital make-up of the electronic states", "method": {"name": "r²SCAN, with Löwdin's projections of the states", "program": "our DFT code", "known_error": "In our tests on 61 crystals, our DFT code and VASP agreed within 0.05 eV on a centre and 1 point on a share nine times in ten, but another choice of orbitals often changes a share by 10 to 60% of itself, and typically moves a centre by 0.1 eV, or by 0.3 for an early metal's d and 0.7 for a metal's p."}, "notes": ["Our DFT code projects the states on free atoms' orbitals, made orthogonal by Löwdin's method, and our own script averages over energy, so counts and shares are approximate.", "A shell's centre is the mean energy of the middle 80% of its filled states, over all its element's atoms, and its marks are the means around their 10% and 90% points. Its count includes its share of the bonds, so a formally empty shell has one too.", "Energies are from the Fermi level, and states are counted down to −12 eV, or −17 for Mo 4d, Al 3p and C 2p. A shell may have gaps between its marks, so its centre is a mean and needn't be a level. Weight in a distant band can pull a mark far out, and the centre too.", "Densities of states are of both spins, and are converged to about 5%, except beside narrow peaks and in dips. Those at the Fermi level are averaged over about 0.1 eV, so beside a steep edge they take in its tail.", "The rest of the states lies in shells that aren't named, such as most elements' outer s, or in no orbital, as between the atoms. Most metals' empty p shells aren't projected on, so their neighbours' counts and shares take in part of that weight.", "The remaining notes are on the crystal's structure and ground state.", "r²SCAN can give a metal moments that are too large, or that the real one lacks, and can choose the wrong order."], "structure": {"cell": {"a": 2.944, "c": 13.092}, "sites": [["Mo", "2d", "1/3", "2/3", 0.0954], ["Mn", "2d", "1/3", "2/3", 0.42], ["Al", "2d", "1/3", "2/3", 0.7405], ["C", "1a", 0, 0, 0], ["C", "1b", 0, 0, 0.5]], "relaxed_in": "r²SCAN", "starting_structure": "a calculated one from the Open Quantum Materials Database"}, "values": {"filled_shells": {"Mo 4d": {"electrons_per_atom": 5.2, "centre_eV": -3.55, "lower_mark_eV": -7.8, "upper_mark_eV": -0.6}, "Mn 3d": {"electrons_per_atom": 5.6, "centre_eV": -2.98, "lower_mark_eV": -5.6, "upper_mark_eV": -1.2}, "Al 3p": {"electrons_per_atom": 2.2, "centre_eV": -3.88, "lower_mark_eV": -7.8, "upper_mark_eV": -1.5}, "C 2p": {"electrons_per_atom": 3.2, "centre_eV": -5.52, "lower_mark_eV": -7.2, "upper_mark_eV": -3.2}}, "states_at_the_fermi_level_per_eV_per_atom": 0.34, "mean_states_per_eV_per_atom_in_ranges_from_the_fermi_level": {"−1.5 to 0 eV": 0.39, "−0.3 to 0 eV": 0.35, "0 to 0.3 eV": 0.41, "0 to 1.5 eV": 0.63}, "shares_at_the_fermi_level_percent": {"Mo 4d": 45, "Mn 3d": 39, "Al 3p": 6, "C 2p": 5, "the rest": 5}, "states_at_the_fermi_level_per_eV_per_atom_of_its_element": {"Mo 4d": 0.62, "Mn 3d": 0.54, "Al 3p": 0.082, "C 2p": 0.071}}, "ground_state": {"method": "r²SCAN", "program": "our DFT code", "energy_above_hull_meV_per_atom": 54, "magnetic_order": "antiferromagnetic"}, "notes_on_the_results": {"notes": ["Within 1.5 eV of the Fermi level the density of states, per eV and atom and averaged over about 0.1 eV, is highest (1.04) at +0.95 eV. Within 1.5 eV of the Fermi level it is lowest (0.28) at −0.75 eV."]}, "run_times": {"this_property": ["Our DFT code, r²SCAN single point with density of states (16 atoms, 588 k-points, 2,028-point k-mesh for the density of states, spin-polarised): 26 s on 16 vCPUs (AMD EPYC)."]}}